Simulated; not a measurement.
{"material": "amorphous C₅₈H₄₂ at 2.240 g/cm³", "family": "covalent amorphous films", "design": {"base": "C", "second": "H", "second_percent": 42, "third": null, "third_percent": 0, "fourth": null, "fourth_percent": 0, "packing": 91}, "nominal_atomic_percent": {"C": 58.0, "H": 42.0}, "method": "Learned potentials (NEPs) cooled 6 melts of about 143 atoms (starting temperature 4000 K) at 8.8 to 140 K/ps, at the design's density. Of several coolings of each, the amorphous one of lowest energy was annealed by the learned potential PET-MAD. The amorphous ones were 6 from NEP89. r²SCAN+rVV10 then relaxed each glass's atoms at 0 K. Springs hindered gas molecules from forming while it was hot, and where there is Si they also hinder any O from bonding to C or H. The density is an input. So fast a quench leaves far more dangling bonds than a real film has, and the composition may really crystallise or unmix. VASP then calculated the cells in r²SCAN+rVV10 at one k-point, without spin. A cell counts as relaxed if no force is over 0.15 eV/Å. A learned potential proposes how the ions follow a strain or a field, and directions in which it slides are pinned. That can leave one cell's modulus a fifth too high. The moduli are Voigt's averages, an upper bound. Neighbours are counted within 0.4 Å of the sum of their covalent radii but not across four-membered rings, and their means are over the atoms other than hydrogen. The mean bond length averages each kind of bond's median, and leaves out bonds to hydrogen. The formation energy is from the elements' crystals and molecules, whose runs had their own cutoff and k-meshes, with no correction. The electrons' responses are plain r²SCAN's. The spectrum is of independent electrons on a finer mesh, with the empty bands raised by HSE06's shift. The index is at 633 nm, from ε∞ in a finite field, with that spectrum's dispersion. A defect's absorption can pull a cell's index below √ε∞.", "check_against_measurements": {"summary": "Against measurements on deposited films, at their measured densities, this method's mean error, and its root-mean-square error in a change, were: Young's modulus 15% high and 31% (9 cases, and 4 with no value); index 31% high and 76% (10 cases, and 7 with no value); dielectric constant κ 4% low and 23% (13 cases, and 1 with no value). Over amorphous materials of all sorts, they were 1% high and 2% for 50 bond lengths, and 1% high and 13% for 53 coordination numbers. The index did no better than predicting no change. No formation energy or thermal conductivity was compared.", "properties": {"Young's modulus": {"bar": "missed, with an error in a change of 31%, against a bar of 22% and 143% for predicting no change", "least_change_taken_as_resolved": "37%"}, "dielectric constant κ": {"bar": "missed, with an error in a change of 23%, against a bar of 15% and 40% for predicting no change", "least_change_taken_as_resolved": "27%"}, "mean bond length": {"bar": "missed, with an error in a change of 2.7% among films, against a bar of 2% and 22% for predicting no change", "least_change_taken_as_resolved": "4%"}, "mean coordination number": {"bar": "missed, with an error in a change of 13% (15% among films), against a bar of 10% and 69% for predicting no change", "least_change_taken_as_resolved": "17%"}}, "failed": {"refractive index": "an error in a change of 76%, against a bar of 3.5% and 18% for predicting no change"}}, "density_g_per_cm3": {"mean": 2.24, "standard_error": 0.0, "cells": 6}, "youngs_modulus_gpa": {"mean": 260.607, "standard_error": 7.531, "cells": 6}, "mean_coordination": {"mean": 3.618, "standard_error": 0.023, "cells": 6}, "mean_bond_length_angstrom": {"mean": 1.492, "standard_error": 0.005, "cells": 6}, "formation_energy_ev_per_atom": {"mean": 0.218, "standard_error": 0.004, "cells": 6}, "pressure_gpa": {"mean": 20.014, "standard_error": 1.371, "cells": 6}, "reuss_lower_bound_on_youngs_modulus_gpa": 242.908, "neighbours": {"C": {"C": {"number": 2.893, "median_distance_angstrom": 1.492}, "H": {"number": 0.724, "median_distance_angstrom": 1.082}}, "H": {"C": {"number": 1.0, "median_distance_angstrom": 1.082}}}, "notes_on_the_results": {"remarks": ["Cell 1 gave no response to a field. Its gap in r²SCAN is under 0.25 eV, which is too narrow for a finite field.", "Cell 2 gave no response to a field. Its ε∞ was very uneven or far too large, as a level in the gap can make it, and is left out.", "Cell 3 gave no response to a field. Its gap in r²SCAN is under 0.25 eV, which is too narrow for a finite field.", "HSE06's highest filled and lowest empty levels at Γ, which may be a defect's, lie 0.32, 0.76, 0.33, 1.03 eV apart in the cells. It puts the six levels on each side of the gap 0.71 eV further apart, on average, than r²SCAN does."]}, "run_times": ["melt and quenches on learned NEPs in LAMMPS, and an anneal on PET-MAD-S 1.6, 6 runs (142 to 143 atoms): 9,746 to 14,778 s each on 4 vCPUs (AMD EPYC).", "r²SCAN+rVV10 relaxation in VASP, 6 runs (142 to 143 atoms): 367 to 1,690 s each on 16 vCPUs (AMD EPYC).", "r²SCAN response to a field in VASP, with no result, 2 runs: 57 to 92 s each on 16 vCPUs (AMD EPYC).", "r²SCAN+rVV10 elastic constants in VASP, 6 runs (142 to 143 atoms): 639 to 1,437 s each on 16 vCPUs (AMD EPYC).", "HSE06 levels in VASP, 4 runs (143 atoms): 78 to 194 s each on 16 vCPUs (AMD EPYC, Intel Xeon).", "r²SCAN optical spectrum in VASP, 4 runs (143 atoms): 308 to 580 s each on 16 vCPUs (AMD EPYC).", "r²SCAN response to a field in VASP, 2 runs (143 atoms): 927 to 1,244 s each on 16 vCPUs (AMD EPYC).", "r²SCAN+rVV10 force constants in VASP, 2 runs (143 atoms): 643 to 673 s each on 16 vCPUs (AMD EPYC)."]}